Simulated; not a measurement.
{"property": "binding of a point defect to a dislocation", "host": "ZnO", "host_structure": "wurtzite", "dislocation": "threading edge (a-type) dislocation", "burgers_vector": "1/3⟨11-20⟩, 3.24 Å long", "line": "[0001]", "glide_plane": "{1-100}", "form": "8 ring (rings as seen along the line)", "defect": "Al in place of Zn", "series": ["Substitutes for Zn, and its vacancy, at the threading edge (a-type) dislocation (8 ring) in ZnO, by defect", "Al in place of Zn at the dislocations of ZnO, by dislocation"], "definition": "The defect's energy in the perfect crystal less that at its best place found at the core, each over the same cell without it, so that a positive value means attraction. The defect is defined by the atoms added and removed, and may take any shape. The main value has the Fermi level at the middle of each method's own gap, and on each side the charge that HSE06 makes stable there, among those found. The cores' own bands keep their filling.", "cell": "A periodic cell of 680 atoms, 10.4 Å long along the line, has two straight dislocations of opposite sign. Each lies 18 Å from the nearest other, and the cell was strained to cancel its mean stress, except along the line. One dislocation takes the defect.", "method": "Plane-wave PAW DFT in our DFT code, at 0 K, with no vibrations or spin–orbit coupling. Every run has a cutoff of 330 eV (the middle of its fade, and below the program's default for many elements) and Gaussian smearing of 0.01 eV. r²SCAN relaxed the structures, at its own lattice. The values in HSE06 and a dielectric-dependent r²SCAN hybrid (23.0% exact exchange, which is 1/ε∞ in r²SCAN) are single points on those. Each supercell's energy follows our DFT code's search for lower electronic states, magnetic ones included. The reference is a perfect supercell of 672 atoms with the same length along the line. Forces are under 0.02 eV/Å, at the k-point (¼, ¼, ¼). Charged cells have Kumagai and Oba's correction, with r²SCAN's static permittivity (a mean of 9.1), and the two cells are aligned by the potential at the atoms farthest from the cores. A charge counts only where our own test finds its carriers bound to the defect, and not spread through the cell or along a core. A carrier that only a hybrid's own relaxation would trap is missed.", "search": "At the core the learned potential PET-MAD made 62 relaxations, from unlike sites and from random leaps. At each charge of the main search another learned potential relaxed 42 starts. DFT relaxed 12 structures: the lowest of those and some sites picked for their strain or bonding, and at other charges its own lowest and some with a bond opened. The perfect crystal was searched likewise, with 3 in DFT.", "known_errors": "This kind of calculation missed its small check against measurements. In Si, r²SCAN binds neutral O 44% and neutral B 90% more strongly than measured, and neutral Au 53% more weakly, though measurements average over sites. A weaker check of sites, mostly against images of nitride alloys, passed with 9 of 10: in eight cases in GaN, AlN and diamond (four from one experiment) r²SCAN puts the solute on the observed side of the core, as its size alone would, and in GaN it picks the dislocation that gathers more Al, but not the one that gathers more Mg. Binding energies in other hosts, and the charge levels, are unchecked. In 15 repeats, a cell with 1.8 times the atoms changed r²SCAN's binding by 0.025 eV (3%) on average, and by up to 0.08 eV (20%) for a charged dopant in GaAs. In 5, a longer line changed it by 0.016 eV (1%) on average. In 29 random cases, two searches from different seeds, one twice as wide and neither with exchanges of atoms, gave main values within 0.05 eV in 25. For a vacancy and an interstitial in SiC they differed by 0.6 and 0.7 eV (19 and 66%). In 6 cases the energy at some charge differed by over 0.1 eV, so the other charges and the levels are less sure. On 67 bindings in 14 semiconductors, r²SCAN in VASP differed by 0.024 eV (2%) on average, and at most by 0.18 eV (43%), for Cu in InP. That leaves out five in which VASP ended in another spin state, and those in which it gave no value. In 58 tests of r²SCAN, PBEsol and RPBE on small cells, these settings gave forces within 0.5% of those at 600 eV with the default cores.", "charge": {"at_the_core": 1, "in_the_perfect_crystal": 1}, "binding_energy_eV": {"r²SCAN": 0.38, "HSE06": 0.44, "dielectric-dependent r²SCAN hybrid": 0.46}, "agreement": "All find attraction. They span 0.08 eV, or 19% of their mean size.", "by_charge": {"+1": {"r²SCAN at the core": "4 O at 1.74–1.78 Å, 0.0 μB", "r²SCAN in the perfect crystal": "4 O at 1.79 Å, 0.0 μB", "binding_eV": {"r²SCAN": 0.38, "HSE06": 0.44}}, "0": {"r²SCAN at the core": "leaves electrons in a band", "r²SCAN in the perfect crystal": "leaves electrons in a band"}, "−1": {"r²SCAN at the core": "leaves electrons in a band", "r²SCAN in the perfect crystal": "leaves electrons in a band"}}, "charge_levels": {"about": "Transitions between the charges that count, in eV above the perfect crystal's valence edge, so with no shallow, hydrogen-like ones. HSE06 has only the charges that r²SCAN makes stable in or near its gap, at the core or in the crystal. The core's are given only within the window in which the clean core stays neutral, as judged by the clean array's bands and by opening or forming a bond to trap two carriers, with like trials of one.", "r²SCAN": {"crystal's_gap": 1.26, "in_the_perfect_crystal": "none found", "window": [0.18, 1.19], "at_the_core": "none found", "binding_eV_with_the_Fermi_level_at_the_window's_ends": [0.38, 0.38]}, "HSE06": {"crystal's_gap": 2.54, "in_the_perfect_crystal": "none found", "window": [0.21, 2.45], "at_the_core": "none found", "binding_eV_with_the_Fermi_level_at_the_window's_ends": [0.44, 0.44]}}, "by_place": {"about": "r²SCAN's binding at each unlike place that it relaxed, with the charge +1 there and in the perfect crystal. It leaves out 2 where the defect didn't hold that charge or the other dislocation changed, which may be lower.", "columns": ["x from the core's middle (Å)", "y", "the clean site's volume (% over the crystal's)", "nearest atoms", "binding (eV)"], "rows": [[1.2, -1.3, -6.5, "4 O at 1.74–1.78 Å", 0.38], [-1.7, -1.3, -6.3, "4 O at 1.74–1.78 Å", 0.37], [0.0, -0.4, 4.4, "4 O at 1.74–1.82 Å", 0.02], [13.5, 3.2, 0.4, "4 O at 1.79–1.80 Å", -0.05, "between the dislocations"]]}, "structures_in_r²SCAN": {"about": "Of the main states. Atoms are given in Å from the guest, with z along the line, and at the core y normal to {1-100}. The crystal's nearest neighbours are 1.97 Å apart. A Löwdin charge depends on its basis, and suits only a comparison of the two places.", "clean_core": {"period_ang": 5.21, "in_5.21_ang_of_line": {"rings_of_3_4_5_or_7_atoms": {}, "atoms_without_their_four_usual_neighbours": {"O bonded to 3 Zn": 1, "Zn bonded to 3 O": 1}}, "shortest_and_longest_bonds_ang": {"Zn–O": [1.86, 2.1]}, "least_and_greatest_bond_angle_deg": [86, 135]}, "at_the_core": {"ang_from_the_core's_middle": 1.8, "side": "the extra half-plane's (compressed)", "clean_site's_Voronoi_volume_percent_over_the_crystal's": -6.5, "clean_site's_neighbours": {"O": 4}, "electron's_potential_energy_at_the_clean_site_over_the_far_atoms'_eV": 0.0, "nearest_atoms": "4 O at 1.74–1.78 Å", "ang_off_its_site": 0.06, "host_atoms_that_moved_over_0.3_bonds": 0, "Lowdin_charge_e": 1.05, "moment_added_to_the_cell_muB": 0.0, "charge_correction_eV": 0.06, "atoms": ["Al 0.00 0.00 0.00", "O -1.39 0.86 -0.58", "O 1.23 1.13 -0.58", "O 0.02 -0.07 1.77", "O 0.06 -1.68 -0.59", "Zn 2.93 0.28 0.02", "Zn -1.48 0.82 -2.47", "Zn -2.99 -0.07 0.02", "Zn 0.34 3.02 -0.01", "Zn 1.29 1.28 -2.59", "Zn 1.30 1.28 2.61", "Zn -1.42 0.81 2.73", "Zn 0.06 -1.88 -2.58", "Zn 0.07 -1.89 2.61", "Zn 1.65 -2.78 0.00", "Zn -1.44 -2.90 0.00", "O 0.01 -0.06 -3.25", "O 3.01 -1.56 -0.64", "O 2.85 0.29 1.98", "O -2.91 -0.06 1.95", "O -2.93 -1.87 -0.67"]}, "in_the_perfect_crystal": {"nearest_atoms": "4 O at 1.79 Å", "ang_off_its_site": 0.03, "host_atoms_that_moved_over_0.3_bonds": 0, "Lowdin_charge_e": 1.1, "moment_added_to_the_cell_muB": 0.0, "charge_correction_eV": 0.06, "atoms": ["Al 0.00 0.00 0.00", "O 0.00 1.69 -0.58", "O -1.47 -0.85 -0.58", "O 1.47 -0.85 -0.58", "O 0.00 0.00 1.79", "Zn -1.62 -0.94 2.60", "Zn 0.00 1.88 2.60", "Zn 1.63 -0.94 2.60", "Zn -1.62 -0.93 -2.61", "Zn 0.00 1.87 -2.62", "Zn 1.62 -0.93 -2.62", "O 0.00 0.00 -3.22", "Zn -1.63 2.80 -0.01", "Zn 1.61 -2.81 -0.01", "Zn 1.63 2.80 -0.01", "Zn -3.24 0.01 -0.01", "Zn 3.24 0.01 -0.01", "Zn -1.61 -2.81 -0.01"]}}, "run_times": ["r²SCAN relaxation of the host alone in the dipole's cell, with a search for lower electronic states, in our DFT code (680 atoms): 58 s on one H100.", "a search of a defect's sites and shapes, with the learned potential PET-MAD, 2 runs (672 to 680 atoms): 276 to 288 s each on 16 vCPUs (AMD EPYC).", "r²SCAN relaxation of the defect in the dipole's cell, with a search for lower electronic states, in our DFT code, 12 runs (680 atoms): 40 to 78 s each on one H100.", "relaxations with a learned potential, and not DFT, 6 runs (672 to 680 atoms): 4 to 15 s each on one shared H100.", "HSE06 single point of the defect in the dipole's cell, with a search for lower electronic states, in our DFT code (680 atoms): 92 s on one H100.", "HSE06 single point of the host alone in the dipole's cell, with a search for lower electronic states, in our DFT code (680 atoms): 89 s on one H100.", "r²SCAN relaxation of carriers that the clean core traps, in the dipole's cell, with a search for lower electronic states, in our DFT code, 9 runs (680 atoms): 41 to 124 s each on one H100.", "dielectric-dependent r²SCAN hybrid single point of the defect in the dipole's cell, with a search for lower electronic states, in our DFT code (680 atoms): 113 s on one H100.", "dielectric-dependent r²SCAN hybrid single point of the host alone in the dipole's cell, with a search for lower electronic states, in our DFT code (680 atoms): 114 s on one H100.", "r²SCAN relaxation of the host alone in the perfect supercell, with a search for lower electronic states, in our DFT code (672 atoms): 620 s on 32 vCPUs (AMD EPYC).", "r²SCAN relaxation of the defect in the perfect supercell, with a search for lower electronic states, in our DFT code, 3 runs (672 atoms): 38 to 49 s each on one H100.", "HSE06 single point of the defect in the perfect supercell, with a search for lower electronic states, in our DFT code (672 atoms): 83 s on one H100.", "HSE06 single point of the host alone in the perfect supercell, with a search for lower electronic states, in our DFT code (672 atoms): 86 s on one H200.", "dielectric-dependent r²SCAN hybrid single point of the defect in the perfect supercell, with a search for lower electronic states, in our DFT code (672 atoms): 108 s on one H100.", "dielectric-dependent r²SCAN hybrid single point of the host alone in the perfect supercell, with a search for lower electronic states, in our DFT code (672 atoms): 106 s on one H200."]}